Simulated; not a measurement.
{"material": "amorphous Si₀.₆Sr₀.₄O₀.₉₇N₀.₄₂ on 4H-SiC", "family": "amorphous insulators on GaN and silicon carbide", "design": {"channel": "4H-SiC", "host": "Si", "guest": "Sr", "share": 0.4, "nitrogen": 0.3}, "what": "one cell of amorphous Si₀.₆Sr₀.₄O₀.₉₇N₀.₄₂", "formula": "Sr19N20O47Si29", "method": "Quenched from the melt with the learned potential PET-MAD, which also gave the vibrations, and relaxed with its cell in r²SCAN (our DFT code). The gap with vibrations is from one snapshot, so its difference from the gap at rest is noisy. A gap is at Γ. It passes over one filled level for every 20 anions, and up to as many empty ones that are spread over fewer than ten atoms. The optical permittivity is from r²SCAN in VASP.", "check_against_measurements": {"summary": "Barriers for holes were compared with 18 photoemission values from three groups, mostly of simple oxides on GaN. A change of insulator within one group's values was 0.63 eV off, against 1.03 eV for predicting no change, but among the metal oxides alone it was hardly better than predicting no change. Barriers for electrons failed the same check (1.6 eV off, no better than no change), and oxynitrides, the interface's own dipole and the other properties are unchecked.", "properties": {"barrier for holes": {"bar": "missed, with an error in a change of 0.63 eV, where 0.5 was allowed and predicting no change gives 1.03", "least_change_taken_as_resolved": "0.65 eV"}}, "failed": {"barrier for electrons": "an error in a change of 1.63 eV, against a bar of 0.50 and 1.60 for predicting no change"}}, "known_limit": "Against 12 measured cases on GaN and SiC, ten of this method's conduction edges were within about 0.8 eV, as often high as low. MgO's was about 3 eV too low, and that of an oxide of Al and Ti 1.5 eV too high. So a change in the barrier for electrons between insulators was no better than predicting none.", "caveats": ["By our own rule, a cell is partly crystallised if its cations' strongest Bragg peak is over half a perfect crystal's. Glassy ones have 0.15 to 0.4 of it, and some lie between.", "The hybrid's gaps of these glasses can miss those of real films by about 2 eV either way. Silica's is 9.9 eV against a measured 8.9 (Afanas'ev and Stesmans, 2000), and MgO's barriers on GaN are 2.3 eV for holes and 0.1 for electrons, against a measured 1.2 and 2.8 (Supardan and colleagues, 2019)."], "quench_ps": 13.8, "partly_crystallised": false, "density_g_cm3": 3.419, "optical_permittivity_zz": 2.982, "gap_ev": {"r2scan": 3.686, "hse06": 4.572, "dielectric_dependent_pbe0": 6.033, "dielectric_dependent_pbe0_with_vibrations": 6.079}, "cations": {"Si": {"anions_around": 3.966, "median_bond_angstrom": 1.671}, "Sr": {"anions_around": 6.526, "median_bond_angstrom": 2.62}}, "largest_force_left_ev_angstrom": 0.031, "structure_from_learned_potential": {"lattice_angstrom": [[12.008, 0.0, 0.0], [0.0, 12.008, 0.0], [0.0, 0.0, 12.008]], "sites_fractional": [["O", 0.6957, 0.2249, 0.0436], ["O", 0.5652, 0.3786, 0.7638], ["O", 0.6798, 0.4424, 0.0134], ["N", 0.3616, 0.4843, 0.0251], ["Si", 0.2806, 0.4537, 0.9154], ["O", 0.0368, 0.3474, 0.2936], ["O", 0.6259, 0.9169, 0.1936], ["Si", 0.9039, 0.3653, 0.3266], ["Sr", 0.7516, 0.1006, 0.1902], ["Si", 0.4147, 0.8344, 0.4852], ["N", 0.7823, 0.0356, 0.863], ["Si", 0.7536, 0.9252, 0.9448], ["Si", 0.3552, 0.441, 0.1583], ["O", 0.2557, 0.9998, 0.0436], ["Si", 0.5234, 0.892, 0.8428], ["O", 0.8468, 0.7066, 0.3825], ["Si", 0.7519, 0.3286, 0.9832], ["Sr", 0.6347, 0.3688, 0.2231], ["Si", 0.0471, 0.0842, 0.6375], ["Si", 0.943, 0.814, 0.8528], ["O", 0.7508, 0.5104, 0.7829], ["N", 0.9643, 0.0459, 0.5271], ["O", 0.8324, 0.2964, 0.2389], ["O", 0.956, 0.7768, 0.7252], ["Si", 0.1968, 0.9268, 0.384], ["Sr", 0.9908, 0.3014, 0.7967], ["O", 0.4077, 0.9607, 0.8871], ["N", 0.276, 0.8594, 0.4747], ["O", 0.6852, 0.5812, 0.3012], ["N", 0.3175, 0.1342, 0.2312], ["O", 0.5655, 0.7256, 0.0947], ["Si", 0.1635, 0.3943, 0.3216], ["O", 0.8695, 0.336, 0.4561], ["Sr", 0.8878, 0.8378, 0.5285], ["Sr", 0.0418, 0.2774, 0.0887], ["O", 0.1032, 0.0936, 0.1562], ["Sr", 0.8402, 0.56, 0.9668], ["Si", 0.92, 0.06, 0.8626], ["N", 0.2019, 0.5745, 0.8667], ["O", 0.0202, 0.7407, 0.9382], ["O", 0.4332, 0.901, 0.0988], ["N", 0.3669, 0.1406, 0.4566], ["O", 0.7407, 0.296, 0.8436], ["N", 0.3465, 0.4443, 0.7832], ["Si", 0.7919, 0.581, 0.3848], ["Sr", 0.1626, 0.8023, 0.6471], ["O", 0.2378, 0.9236, 0.2488], ["O", 0.8088, 0.9354, 0.0682], ["N", 0.407, 0.1429, 0.6924], ["N", 0.6106, 0.9033, 0.9586], ["Sr", 0.284, 0.306, 0.5906], ["Sr", 0.5241, 0.5554, 0.4317], ["Si", 0.4157, 0.0829, 0.571], ["Sr", 0.7576, 0.0815, 0.6447], ["O", 0.9272, 0.7028, 0.1301], ["Sr", 0.2461, 0.1025, 0.8095], ["O", 0.9874, 0.9396, 0.8829], ["O", 0.4291, 0.325, 0.1677], ["N", 0.7676, 0.5332, 0.5141], ["O", 0.745, 0.3369, 0.6342], ["Si", 0.2509, 0.5516, 0.734], ["Si", 0.0909, 0.4998, 0.9103], ["O", 0.5189, 0.5825, 0.7305], ["Si", 0.0423, 0.6827, 0.0611], ["O", 0.1133, 0.2018, 0.6567], ["O", 0.1299, 0.9907, 0.688], ["N", 0.4381, 0.1312, 0.0316], ["O", 0.0458, 0.5488, 0.0331], ["N", 0.1579, 0.3731, 0.9281], ["N", 0.313, 0.6658, 0.6812], ["O", 0.457, 0.7848, 0.3665], ["Sr", 0.0369, 0.6705, 0.3153], ["O", 0.4436, 0.4375, 0.5789], ["Si", 0.4371, 0.1892, 0.1608], ["Si", 0.0135, 0.0268, 0.3967], ["Si", 0.2651, 0.1596, 0.3677], ["Sr", 0.483, 0.9968, 0.3157], ["N", 0.5855, 0.9504, 0.7358], ["O", 0.0564, 0.6614, 0.5271], ["Si", 0.75, 0.3928, 0.5043], ["Sr", 0.0003, 0.9324, 0.1138], ["O", 0.8122, 0.8048, 0.8937], ["Si", 0.5653, 0.86, 0.0882], ["O", 0.9821, 0.502, 0.8319], ["Si", 0.5796, 0.8932, 0.6089], ["O", 0.9858, 0.148, 0.9373], ["O", 0.4787, 0.7636, 0.8228], ["O", 0.412, 0.5273, 0.2449], ["Si", 0.2237, 0.0436, 0.1717], ["Sr", 0.352, 0.7207, 0.1956], ["O", 0.8812, 0.3613, 0.9944], ["Si", 0.4455, 0.6969, 0.7035], ["O", 0.0633, 0.8839, 0.3896], ["N", 0.1557, 0.0672, 0.3898], ["Sr", 0.5744, 0.1532, 0.8712], ["O", 0.7038, 0.9015, 0.5551], ["O", 0.6475, 0.3623, 0.4261], ["Sr", 0.5358, 0.5758, 0.9494], ["O", 0.1426, 0.7282, 0.135], ["Si", 0.1341, 0.5517, 0.5227], ["O", 0.2249, 0.4081, 0.2005], ["O", 0.5504, 0.1634, 0.2305], ["O", 0.9407, 0.1021, 0.7318], ["Si", 0.7013, 0.3917, 0.7536], ["Si", 0.3895, 0.0033, 0.0159], ["Si", 0.4666, 0.4563, 0.7072], ["N", 0.1601, 0.4906, 0.6411], ["N", 0.4843, 0.964, 0.5239], ["O", 0.2224, 0.2894, 0.3848], ["Sr", 0.9062, 0.5804, 0.6667], ["O", 0.9233, 0.0244, 0.2979], ["N", 0.4963, 0.7698, 0.5916], ["N", 0.1587, 0.5111, 0.3955], ["O", 0.8905, 0.5034, 0.3189], ["Sr", 0.7468, 0.7563, 0.2117]]}, "structure_after_r2scan": {"lattice_angstrom": [[11.916, -0.267, -0.306], [-0.267, 12.041, -0.465], [-0.306, -0.465, 11.919]], "sites_fractional": [["O", 0.6828, 0.2329, 0.029], ["O", 0.5644, 0.3864, 0.7462], ["O", 0.6804, 0.4447, 0.9943], ["N", 0.3732, 0.4874, 0.0301], ["Si", 0.2888, 0.4572, 0.9154], ["O", 0.0522, 0.3677, 0.3038], ["O", 0.6307, 0.9229, 0.201], ["Si", 0.9174, 0.374, 0.3261], ["Sr", 0.7541, 0.1037, 0.1704], ["Si", 0.3992, 0.8501, 0.4729], ["N", 0.7913, 0.0303, 0.8928], ["Si", 0.7566, 0.9115, 0.9518], ["Si", 0.3641, 0.441, 0.1599], ["O", 0.2467, 0.9844, 0.0382], ["Si", 0.5172, 0.8808, 0.8434], ["O", 0.8532, 0.7089, 0.4026], ["Si", 0.7448, 0.3279, 0.9666], ["Sr", 0.6452, 0.373, 0.2047], ["Si", 0.0352, 0.0777, 0.6462], ["Si", 0.9503, 0.8069, 0.8644], ["O", 0.7646, 0.5015, 0.7724], ["N", 0.9609, 0.0384, 0.5254], ["O", 0.8494, 0.3034, 0.2241], ["O", 0.9726, 0.7671, 0.7367], ["Si", 0.1882, 0.9394, 0.3764], ["Sr", 0.9641, 0.2991, 0.7957], ["O", 0.399, 0.9383, 0.8845], ["N", 0.2594, 0.8671, 0.4681], ["O", 0.6902, 0.5761, 0.3011], ["N", 0.3204, 0.1377, 0.2311], ["O", 0.5599, 0.7252, 0.0974], ["Si", 0.1866, 0.4112, 0.3308], ["O", 0.8765, 0.3386, 0.449], ["Sr", 0.8779, 0.8443, 0.559], ["Sr", 0.0417, 0.2854, 0.0936], ["O", 0.102, 0.0969, 0.1445], ["Sr", 0.8462, 0.5603, 0.9573], ["Si", 0.9288, 0.05, 0.8733], ["N", 0.212, 0.5768, 0.8721], ["O", 0.017, 0.7365, 0.9577], ["O", 0.4345, 0.9027, 0.0971], ["N", 0.3681, 0.1461, 0.4626], ["O", 0.7278, 0.286, 0.823], ["N", 0.3556, 0.4557, 0.783], ["Si", 0.7971, 0.5814, 0.3916], ["Sr", 0.1809, 0.8209, 0.6649], ["O", 0.2265, 0.9347, 0.2428], ["O", 0.809, 0.9105, 0.0796], ["N", 0.3838, 0.147, 0.7075], ["N", 0.6103, 0.8881, 0.9601], ["Sr", 0.2514, 0.2955, 0.5982], ["Sr", 0.5283, 0.5231, 0.4352], ["Si", 0.4035, 0.0918, 0.581], ["Sr", 0.7367, 0.0834, 0.6764], ["O", 0.9291, 0.692, 0.1434], ["Sr", 0.2184, 0.1369, 0.8446], ["O", 0.9956, 0.9354, 0.9013], ["O", 0.4318, 0.3248, 0.1611], ["N", 0.7708, 0.5279, 0.5145], ["O", 0.7419, 0.3272, 0.6171], ["Si", 0.2458, 0.5418, 0.7359], ["Si", 0.099, 0.4987, 0.9115], ["O", 0.5154, 0.5805, 0.6838], ["Si", 0.0441, 0.677, 0.0776], ["O", 0.0886, 0.2034, 0.6747], ["O", 0.1261, 0.9991, 0.7001], ["N", 0.4195, 0.1258, 0.0238], ["O", 0.0538, 0.5449, 0.0361], ["N", 0.1657, 0.3742, 0.9212], ["N", 0.2987, 0.6424, 0.6505], ["O", 0.4454, 0.8172, 0.3515], ["Sr", 0.0518, 0.6747, 0.3386], ["O", 0.4214, 0.4092, 0.5646], ["Si", 0.4346, 0.189, 0.1564], ["Si", 0.0074, 0.0346, 0.3954], ["Si", 0.2687, 0.1682, 0.3673], ["Sr", 0.4976, 0.0176, 0.3262], ["N", 0.5757, 0.95, 0.7458], ["O", 0.0891, 0.67, 0.5419], ["Si", 0.7543, 0.3871, 0.4932], ["Sr", 0.9994, 0.9192, 0.1428], ["O", 0.8139, 0.7973, 0.8853], ["Si", 0.5654, 0.8594, 0.0918], ["O", 0.9883, 0.4976, 0.8301], ["Si", 0.5649, 0.8973, 0.6116], ["O", 0.0088, 0.1538, 0.9243], ["O", 0.4686, 0.7511, 0.8026], ["O", 0.4272, 0.5288, 0.2525], ["Si", 0.2204, 0.0452, 0.1639], ["Sr", 0.358, 0.7111, 0.1898], ["O", 0.8778, 0.3558, 0.9813], ["Si", 0.4365, 0.6891, 0.6738], ["O", 0.0516, 0.8954, 0.3662], ["N", 0.1526, 0.0802, 0.3924], ["Sr", 0.5411, 0.1513, 0.8661], ["O", 0.69, 0.9041, 0.5639], ["O", 0.6493, 0.3523, 0.4078], ["Sr", 0.5371, 0.5759, 0.9397], ["O", 0.1487, 0.7244, 0.1561], ["Si", 0.1841, 0.5744, 0.5422], ["O", 0.2338, 0.4114, 0.2018], ["O", 0.5547, 0.168, 0.2183], ["O", 0.9267, 0.0678, 0.7347], ["Si", 0.7006, 0.3865, 0.7368], ["Si", 0.3798, 0.9909, 0.0121], ["Si", 0.461, 0.4506, 0.6888], ["N", 0.1494, 0.4818, 0.6382], ["N", 0.4747, 0.9758, 0.5345], ["O", 0.2363, 0.3001, 0.384], ["Sr", 0.9431, 0.5669, 0.6529], ["O", 0.9179, 0.0448, 0.2928], ["N", 0.474, 0.7759, 0.5757], ["N", 0.2053, 0.5314, 0.4083], ["O", 0.9001, 0.5099, 0.3293], ["Sr", 0.747, 0.7579, 0.2269]]}, "run_times": ["r²SCAN and HSE06 on the channel's crystal in our DFT code (8 atoms): 8 s on 16 vCPUs (Intel Xeon).", "melt, quench and vibrations of the glass with PET-MAD, 6 runs (115 atoms): 3,086 to 3,284 s each on 4 vCPUs (AMD EPYC).", "r²SCAN relaxation of the glass in our DFT code, 6 runs (115 atoms): 226 to 850 s each on 16 vCPUs (AMD EPYC, Intel Xeon).", "levels of the glass in our DFT code, once with HSE06 and twice with dielectric-dependent PBE0, 6 runs (115 atoms): 249 to 459 s each on 16 vCPUs (AMD EPYC, Intel Xeon).", "melt and quench of the insulator on the channel with PET-MAD, 10 runs (286 atoms): 946 to 1,832 s each on 16 vCPUs (AMD EPYC, Intel Xeon).", "r²SCAN relaxation of the stack in our DFT code, 10 runs (382 atoms): 162 to 600 s each on 16 vCPUs (AMD EPYC, Intel Xeon)."]}